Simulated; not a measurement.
{"formula": "Li4Ho3TmS8", "space_group": "R-3m", "property": "electric field gradients and quadrupole couplings", "method": {"name": "r²SCAN", "program": "our DFT code", "known_error": "In our tests on 74 crystals, 83 quadrupole couplings of various elements lay typically 10% from the measured ones, and within 25% four times in five, though small ones can be far off."}, "notes": ["The gradients are for atoms at rest. Vzz is the tensor's principal value of largest size. A coupling is the size of eQVzz/h, for the isotope's tabulated quadrupole moment Q (Stone, IAEA, INDC(NDS)-0833, 2021). A site's number counts its element's sites in the structure's order.", "Any hyperfine field from the 4f moments of Ho and Tm is left out.", "The remaining notes are on the crystal's structure and ground state.", "Ho and Tm are calculated as trivalent, with their 4f electrons held in the core, so those moments and levels are left out. Their PAW files are pslibrary's, regenerated with an added f projector that was set by agreement with VASP.", "Tm's empty 4f level may really lie below the conduction band, and narrow the gap.", "The gap in r²SCAN is usually too narrow, unless a real 4f level lies inside it."], "caution": "Some of these results are doubtful; see the notes after them.", "values": {"sites": {"Li1": {"Vzz_1e21_V_per_m2": 0.023, "asymmetry": 0.0, "Vzz_axis": "along c", "isotope": "7Li", "quadrupole_coupling_size_MHz": 0.022, "highest_NQR_line_MHz": 0.011}, "Li2": {"Vzz_1e21_V_per_m2": 0.024, "asymmetry": 0.1, "Vzz_axis": "along c", "isotope": "7Li", "quadrupole_coupling_size_MHz": 0.024, "highest_NQR_line_MHz": 0.012}, "Ho": {"Vzz_1e21_V_per_m2": null}, "Tm": {"Vzz_1e21_V_per_m2": null}, "S1": {"Vzz_1e21_V_per_m2": -0.19, "asymmetry": 0.0, "isotope": "33S", "quadrupole_coupling_size_MHz": 0.319, "highest_NQR_line_MHz": 0.159}, "S2": {"Vzz_1e21_V_per_m2": 0.35, "asymmetry": 0.91, "isotope": "33S", "quadrupole_coupling_size_MHz": 0.583, "highest_NQR_line_MHz": 0.329}}}, "structure": {"cell": {"a": 7.748, "c": 18.477}, "sites": [["Li", "3a", 0, 0, 0], ["Li", "9e", 0.5, 0, 0], ["Ho", "9d", 0.5, 0, 0.5], ["Tm", "3b", 0, 0, 0.5], ["S", "6c", 0, 0, 0.2496], ["S", "18h", 0.1656, 0.8344, 0.5826]], "relaxed_in": "r²SCAN", "starting_structure": "a calculated one from the Alexandria database"}, "ground_state": {"method": "r²SCAN", "program": "our DFT code", "energy_above_hull_meV_per_atom": 0, "magnetic_order_without_4f_moments": "none"}, "notes_on_the_results": {"notes": ["In 10²¹ V/m², Vzz comes out as +2.12 (asymmetry 0.11) at Ho and +1.75 (asymmetry 0.00) at Tm. That isn't given as a value, since the 4f electrons are frozen as a round shell, which leaves out their own gradient.", "Where the asymmetry is near 1, Vzz's sign and axis say little."]}, "run_times": {"this_property": ["Our DFT code, r²SCAN single point with electric field gradients (16 atoms, 5×5×5 k-mesh): 9 s on 4 vCPUs (Intel Xeon)."]}}